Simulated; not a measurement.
{"formula": "SrAu3Ga4", "space_group": "P4/mmm", "property": "plasma frequency and Fermi velocity", "method": {"name": "r²SCAN", "program": "The DFT code and BoltzTraP2 26.3.1", "known_error": "In our tests on 28 metals, its plasma frequencies missed the measured ones by 13% in the median and were mostly too high, most of all in the magnets Fe and FeSn, at 1.7 and 2.6 times the measured."}, "notes": ["BoltzTraP2 interpolated the bands from 1920 irreducible k-points. The sums over the Fermi surface are at 300 K, without spin–orbit coupling. The plasma frequency is Drude's, unscreened. All electrons are taken to have one mean free path λ, which isn't calculated. Correlations that make electrons heavier are left out."], "values": {"plasma_frequency_eV": 6.06, "rms_fermi_velocity_1e5_m_per_s": 9.31, "resistivity_times_mean_free_path_1e-16_ohm_m2": 12.9, "lowest_plasma_frequency_eV": 4.44, "highest_plasma_frequency_eV": 6.72, "resistivity_times_mean_free_path_along_best_axis_1e-16_ohm_m2": 10.4, "resistivity_times_mean_free_path_along_worst_axis_1e-16_ohm_m2": 24.2}, "structure": {"cell": {"a": 4.391, "c": 8.569}, "sites": [["Sr", "1a", 0, 0, 0], ["Au", "1b", 0, 0, 0.5], ["Au", "2h", 0.5, 0.5, 0.1623], ["Ga", "4i", 0, 0.5, 0.3289]], "relaxed_in": "r²SCAN", "starting_structure": "a calculated one from the Materials Project"}, "ground_state": {"method": "r²SCAN", "program": "dft", "energy_above_hull_meV_per_atom": 2, "magnetic_order": "none"}, "notes_on_the_results": {"notes": ["The plasma frequency is 6.72 eV in the ab plane and 4.44 along c, with a root mean square of 6.06. On their own k-mesh, these sums have 0.33 states per eV and atom at the Fermi level.", "The resistivity times λ is 10.4 × 10⁻¹⁶ Ω m² in the ab plane and 24.2 along c, with a harmonic mean of 12.9."]}, "run_times": {"this_property": ["r²SCAN single point with band energies, 2 runs (8 atoms, 294 k-points): 15 s (bands at 56 k-points) and 18 s (bands at 126 k-points) on 4 vCPUs (AMD EPYC).", "r²SCAN single point with band energies, 8 runs (8 atoms, 294 k-points): from 11 s (bands at 312 k-points) to 19 s (bands at 960 k-points) on 16 vCPUs (AMD EPYC), summing to 1.8 min.", "BoltzTraP2, band interpolation and Boltzmann transport, 5 runs (8 atoms, 6 bands): from 15 s (312 irreducible k-points) to 51 s (1,920 irreducible k-points) on 4 vCPUs (AMD EPYC), summing to 2.1 min.", "Together these used 40 vCPU-minutes."]}}